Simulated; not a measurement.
{"series": "dissociative adsorption, as the site changes (reaction: PH₂C(CH₃)₃(g) → PHC(CH₃)₃* + H*; crystal: Si; face: (001)-2×1; cover of the other sites: H)", "what_changes": "the site", "about": "These values are gathered from the members' own records, and the series may have further members that aren't given here. A pair of members is compared in the methods that have both. The methods disagree on it if two put it in opposite orders, each by more than any stated margin, and it's otherwise too close to tell if one is within that margin. Signs are counted likewise. A percentage is null where the mean size is within the margin. Agreement between methods doesn't show that they're right.", "quantities": [{"quantity": "the barrier from the lowest earlier minimum on the surface to the saddle, in eV", "methods_and_checks": [{"for": ["at neighbouring atoms of two dimers in one row (bare Si and bare Si)"], "about": "Plane-wave PAW DFT on slabs in the DFT code, with no zero-point terms. A learned potential proposed the structures, r²SCAN+rVV10 converged them, and any other method is a single point on those. This sort of step missed our check against measurements. Against 3 measured activation energies of hydrides' and HCl's sticking on Si(001) and Ge(001), with zero-point terms added and the lowest of our mechanisms for each, r²SCAN+rVV10 was off by 0.33 eV on average (98% of their mean size), and too low in each. On the same structures the error was 0.26 eV (77%) in HSE06-D3(BJ), 0.21 eV (62%) in rev-vdW-DF2, 0.19 eV (57%) in RPBE. An apparent activation energy of sticking is only a rough measure of the saddle's energy from the gas. RPBE has no dispersion term, so can put a state that dispersion binds, as it does a large adsorbed molecule, far too high. The methods' agreement is therefore also counted without it."}, {"for": ["at the two atoms of one dimer (bare Si and bare Si)"], "about": "Plane-wave PAW DFT on slabs in the DFT code, with no zero-point terms. A learned potential proposed the structures, r²SCAN+rVV10 converged them, and any other method is a single point on those. This sort of step missed our check against measurements. Against 3 measured activation energies of hydrides' and HCl's sticking on Si(001) and Ge(001), with zero-point terms added and the lowest of our mechanisms for each, r²SCAN+rVV10 was off by 0.33 eV on average (98% of their mean size), and too low in each. On the same structures the error was 0.26 eV (77%) in HSE06-D3(BJ), 0.21 eV (62%) in rev-vdW-DF2, 0.19 eV (57%) in RPBE. An apparent activation energy of sticking is only a rough measure of the saddle's energy from the gas. RPBE has no dispersion term, so can put a state that dispersion binds, as it does a large adsorbed molecule, far too high. The methods' agreement is therefore also counted without it. A value “on a cluster” is a hybrid's on the slab, corrected to the named method on a cluster that is cut from it, and so isn't independent of that hybrid's."}], "members": [{"member": "at neighbouring atoms of two dimers in one row (bare Si and bare Si)", "r²SCAN+rVV10": 0.18, "HSE06-D3(BJ)": 0.22, "rev-vdW-DF2": 0.17, "RPBE": 0.07, "ωB97M-V": 0.46}, {"member": "at the two atoms of one dimer (bare Si and bare Si)", "r²SCAN+rVV10": 0.59, "HSE06-D3(BJ)": 0.67, "rev-vdW-DF2": 0.56, "RPBE": 0.47, "ωB97M-V on a cluster": 0.9}], "agreement": {"margin": 0.03, "all methods but RPBE and ωB97M-V on a cluster": {"on_each_member's_sign": {"agree": 2, "disagree": 0}, "on_each_pair's_order": {"agree": 1, "disagree": 0}}, "all methods": {"on_each_member's_sign": {"agree": 2, "disagree": 0}, "on_each_pair's_order": {"agree": 1, "disagree": 0}}, "HSE06-D3(BJ) against r²SCAN+rVV10": {"on_each_member's_sign": {"agree": 2, "disagree": 0}, "on_each_pair's_order": {"agree": 1, "disagree": 0}, "mean_difference": 0.06, "mean_absolute_difference_as_percent_of_the_mean_size": 15.6, "mean_absolute_difference_in_changes_between_members_as_percent_of_their_mean_size": 9.8}, "rev-vdW-DF2 against r²SCAN+rVV10": {"on_each_member's_sign": {"agree": 2, "disagree": 0}, "on_each_pair's_order": {"agree": 1, "disagree": 0}, "mean_difference": -0.02, "mean_absolute_difference_as_percent_of_the_mean_size": 5.2, "mean_absolute_difference_in_changes_between_members_as_percent_of_their_mean_size": 4.9}, "RPBE against r²SCAN+rVV10": {"on_each_member's_sign": {"agree": 2, "disagree": 0}, "on_each_pair's_order": {"agree": 1, "disagree": 0}, "mean_difference": -0.115, "mean_absolute_difference_as_percent_of_the_mean_size": 29.9, "mean_absolute_difference_in_changes_between_members_as_percent_of_their_mean_size": 2.4}}}, {"quantity": "the largest rise on the whole way from the reactants to the products, any desorption included, in eV", "methods_and_checks": [{"for": ["at neighbouring atoms of two dimers in one row (bare Si and bare Si)"], "about": "Plane-wave PAW DFT on slabs in the DFT code, with no zero-point terms. A learned potential proposed the structures, r²SCAN+rVV10 converged them, and any other method is a single point on those. This sort of step missed our check against measurements. Against 3 measured activation energies of hydrides' and HCl's sticking on Si(001) and Ge(001), with zero-point terms added and the lowest of our mechanisms for each, r²SCAN+rVV10 was off by 0.33 eV on average (98% of their mean size), and too low in each. On the same structures the error was 0.26 eV (77%) in HSE06-D3(BJ), 0.21 eV (62%) in rev-vdW-DF2, 0.19 eV (57%) in RPBE. An apparent activation energy of sticking is only a rough measure of the saddle's energy from the gas. RPBE has no dispersion term, so can put a state that dispersion binds, as it does a large adsorbed molecule, far too high. The methods' agreement is therefore also counted without it."}, {"for": ["at the two atoms of one dimer (bare Si and bare Si)"], "about": "Plane-wave PAW DFT on slabs in the DFT code, with no zero-point terms. A learned potential proposed the structures, r²SCAN+rVV10 converged them, and any other method is a single point on those. This sort of step missed our check against measurements. Against 3 measured activation energies of hydrides' and HCl's sticking on Si(001) and Ge(001), with zero-point terms added and the lowest of our mechanisms for each, r²SCAN+rVV10 was off by 0.33 eV on average (98% of their mean size), and too low in each. On the same structures the error was 0.26 eV (77%) in HSE06-D3(BJ), 0.21 eV (62%) in rev-vdW-DF2, 0.19 eV (57%) in RPBE. An apparent activation energy of sticking is only a rough measure of the saddle's energy from the gas. RPBE has no dispersion term, so can put a state that dispersion binds, as it does a large adsorbed molecule, far too high. The methods' agreement is therefore also counted without it. A value “on a cluster” is a hybrid's on the slab, corrected to the named method on a cluster that is cut from it, and so isn't independent of that hybrid's."}], "members": [{"member": "at neighbouring atoms of two dimers in one row (bare Si and bare Si)", "r²SCAN+rVV10": 0.18, "HSE06-D3(BJ)": 0.22, "rev-vdW-DF2": 0.17, "RPBE": 0.07, "ωB97M-V": 0.46}, {"member": "at the two atoms of one dimer (bare Si and bare Si)", "r²SCAN+rVV10": 0.59, "HSE06-D3(BJ)": 0.67, "rev-vdW-DF2": 0.56, "RPBE": 0.47, "ωB97M-V on a cluster": 0.9}], "agreement": {"margin": 0.03, "all methods but RPBE and ωB97M-V on a cluster": {"on_each_member's_sign": {"agree": 2, "disagree": 0}, "on_each_pair's_order": {"agree": 1, "disagree": 0}}, "all methods": {"on_each_member's_sign": {"agree": 2, "disagree": 0}, "on_each_pair's_order": {"agree": 1, "disagree": 0}}, "HSE06-D3(BJ) against r²SCAN+rVV10": {"on_each_member's_sign": {"agree": 2, "disagree": 0}, "on_each_pair's_order": {"agree": 1, "disagree": 0}, "mean_difference": 0.06, "mean_absolute_difference_as_percent_of_the_mean_size": 15.6, "mean_absolute_difference_in_changes_between_members_as_percent_of_their_mean_size": 9.8}, "rev-vdW-DF2 against r²SCAN+rVV10": {"on_each_member's_sign": {"agree": 2, "disagree": 0}, "on_each_pair's_order": {"agree": 1, "disagree": 0}, "mean_difference": -0.02, "mean_absolute_difference_as_percent_of_the_mean_size": 5.2, "mean_absolute_difference_in_changes_between_members_as_percent_of_their_mean_size": 4.9}, "RPBE against r²SCAN+rVV10": {"on_each_member's_sign": {"agree": 2, "disagree": 0}, "on_each_pair's_order": {"agree": 1, "disagree": 0}, "mean_difference": -0.115, "mean_absolute_difference_as_percent_of_the_mean_size": 29.9, "mean_absolute_difference_in_changes_between_members_as_percent_of_their_mean_size": 2.4}}}, {"quantity": "the saddle's energy from the gas, in eV", "methods_and_checks": [{"for": ["at neighbouring atoms of two dimers in one row (bare Si and bare Si)"], "about": "Plane-wave PAW DFT on slabs in the DFT code, with no zero-point terms. A learned potential proposed the structures, r²SCAN+rVV10 converged them, and any other method is a single point on those. This sort of step missed our check against measurements. Against 3 measured activation energies of hydrides' and HCl's sticking on Si(001) and Ge(001), with zero-point terms added and the lowest of our mechanisms for each, r²SCAN+rVV10 was off by 0.33 eV on average (98% of their mean size), and too low in each. On the same structures the error was 0.26 eV (77%) in HSE06-D3(BJ), 0.21 eV (62%) in rev-vdW-DF2, 0.19 eV (57%) in RPBE. An apparent activation energy of sticking is only a rough measure of the saddle's energy from the gas. RPBE has no dispersion term, so can put a state that dispersion binds, as it does a large adsorbed molecule, far too high. The methods' agreement is therefore also counted without it."}, {"for": ["at the two atoms of one dimer (bare Si and bare Si)"], "about": "Plane-wave PAW DFT on slabs in the DFT code, with no zero-point terms. A learned potential proposed the structures, r²SCAN+rVV10 converged them, and any other method is a single point on those. This sort of step missed our check against measurements. Against 3 measured activation energies of hydrides' and HCl's sticking on Si(001) and Ge(001), with zero-point terms added and the lowest of our mechanisms for each, r²SCAN+rVV10 was off by 0.33 eV on average (98% of their mean size), and too low in each. On the same structures the error was 0.26 eV (77%) in HSE06-D3(BJ), 0.21 eV (62%) in rev-vdW-DF2, 0.19 eV (57%) in RPBE. An apparent activation energy of sticking is only a rough measure of the saddle's energy from the gas. RPBE has no dispersion term, so can put a state that dispersion binds, as it does a large adsorbed molecule, far too high. The methods' agreement is therefore also counted without it. A value “on a cluster” is a hybrid's on the slab, corrected to the named method on a cluster that is cut from it, and so isn't independent of that hybrid's."}], "members": [{"member": "at neighbouring atoms of two dimers in one row (bare Si and bare Si)", "r²SCAN+rVV10": -1.35, "HSE06-D3(BJ)": -1.54, "rev-vdW-DF2": -1.41, "RPBE": -0.66, "ωB97M-V": -1.36}, {"member": "at the two atoms of one dimer (bare Si and bare Si)", "r²SCAN+rVV10": -1.04, "HSE06-D3(BJ)": -1.16, "rev-vdW-DF2": -0.92, "RPBE": -0.12, "ωB97M-V on a cluster": -0.76}], "agreement": {"margin": 0.03, "all methods but RPBE and ωB97M-V on a cluster": {"on_each_member's_sign": {"agree": 2, "disagree": 0}, "on_each_pair's_order": {"agree": 1, "disagree": 0}}, "all methods": {"on_each_member's_sign": {"agree": 2, "disagree": 0}, "on_each_pair's_order": {"agree": 1, "disagree": 0}}, "HSE06-D3(BJ) against r²SCAN+rVV10": {"on_each_member's_sign": {"agree": 2, "disagree": 0}, "on_each_pair's_order": {"agree": 1, "disagree": 0}, "mean_difference": -0.155, "mean_absolute_difference_as_percent_of_the_mean_size": 13.0, "mean_absolute_difference_in_changes_between_members_as_percent_of_their_mean_size": 22.6}, "rev-vdW-DF2 against r²SCAN+rVV10": {"on_each_member's_sign": {"agree": 2, "disagree": 0}, "on_each_pair's_order": {"agree": 1, "disagree": 0}, "mean_difference": 0.03, "mean_absolute_difference_as_percent_of_the_mean_size": 7.5, "mean_absolute_difference_in_changes_between_members_as_percent_of_their_mean_size": 58.1}, "RPBE against r²SCAN+rVV10": {"on_each_member's_sign": {"agree": 2, "disagree": 0}, "on_each_pair's_order": {"agree": 1, "disagree": 0}, "mean_difference": 0.805, "mean_absolute_difference_as_percent_of_the_mean_size": 67.4, "mean_absolute_difference_in_changes_between_members_as_percent_of_their_mean_size": 74.2}}}, {"quantity": "the adsorption energy, in eV", "methods_and_checks": [{"for": ["at neighbouring atoms of two dimers in one row (bare Si and bare Si)"], "about": "Plane-wave PAW DFT on slabs in the DFT code, with no zero-point terms. A learned potential proposed the structures, r²SCAN+rVV10 converged them, and any other method is a single point on those. This sort of step missed our check against measurements. Against 3 measured activation energies of hydrides' and HCl's sticking on Si(001) and Ge(001), with zero-point terms added and the lowest of our mechanisms for each, r²SCAN+rVV10 was off by 0.33 eV on average (98% of their mean size), and too low in each. On the same structures the error was 0.26 eV (77%) in HSE06-D3(BJ), 0.21 eV (62%) in rev-vdW-DF2, 0.19 eV (57%) in RPBE. An apparent activation energy of sticking is only a rough measure of the saddle's energy from the gas. RPBE has no dispersion term, so can put a state that dispersion binds, as it does a large adsorbed molecule, far too high. The methods' agreement is therefore also counted without it."}, {"for": ["at the two atoms of one dimer (bare Si and bare Si)"], "about": "Plane-wave PAW DFT on slabs in the DFT code, with no zero-point terms. A learned potential proposed the structures, r²SCAN+rVV10 converged them, and any other method is a single point on those. This sort of step missed our check against measurements. Against 3 measured activation energies of hydrides' and HCl's sticking on Si(001) and Ge(001), with zero-point terms added and the lowest of our mechanisms for each, r²SCAN+rVV10 was off by 0.33 eV on average (98% of their mean size), and too low in each. On the same structures the error was 0.26 eV (77%) in HSE06-D3(BJ), 0.21 eV (62%) in rev-vdW-DF2, 0.19 eV (57%) in RPBE. An apparent activation energy of sticking is only a rough measure of the saddle's energy from the gas. RPBE has no dispersion term, so can put a state that dispersion binds, as it does a large adsorbed molecule, far too high. The methods' agreement is therefore also counted without it. A value “on a cluster” is a hybrid's on the slab, corrected to the named method on a cluster that is cut from it, and so isn't independent of that hybrid's."}], "members": [{"member": "at neighbouring atoms of two dimers in one row (bare Si and bare Si)", "r²SCAN+rVV10": -1.53, "HSE06-D3(BJ)": -1.76, "rev-vdW-DF2": -1.58, "RPBE": -0.74, "ωB97M-V": -1.82}, {"member": "at the two atoms of one dimer (bare Si and bare Si)", "r²SCAN+rVV10": -1.64, "HSE06-D3(BJ)": -1.83, "rev-vdW-DF2": -1.48, "RPBE": -0.59, "ωB97M-V on a cluster": -1.66}], "agreement": {"margin": 0.03, "all methods but RPBE and ωB97M-V on a cluster": {"on_each_member's_sign": {"agree": 2, "disagree": 0}, "on_each_pair's_order": {"agree": 0, "disagree": 1}}, "all methods": {"on_each_member's_sign": {"agree": 2, "disagree": 0}, "on_each_pair's_order": {"agree": 0, "disagree": 1}}, "HSE06-D3(BJ) against r²SCAN+rVV10": {"on_each_member's_sign": {"agree": 2, "disagree": 0}, "on_each_pair's_order": {"agree": 1, "disagree": 0}, "mean_difference": -0.21, "mean_absolute_difference_as_percent_of_the_mean_size": 13.2, "mean_absolute_difference_in_changes_between_members_as_percent_of_their_mean_size": 36.4}, "rev-vdW-DF2 against r²SCAN+rVV10": {"on_each_member's_sign": {"agree": 2, "disagree": 0}, "on_each_pair's_order": {"agree": 0, "disagree": 1}, "mean_difference": 0.055, "mean_absolute_difference_as_percent_of_the_mean_size": 6.6, "mean_absolute_difference_in_changes_between_members_as_percent_of_their_mean_size": 190.9}, "RPBE against r²SCAN+rVV10": {"on_each_member's_sign": {"agree": 2, "disagree": 0}, "on_each_pair's_order": {"agree": 0, "disagree": 1}, "mean_difference": 0.92, "mean_absolute_difference_as_percent_of_the_mean_size": 58.0, "mean_absolute_difference_in_changes_between_members_as_percent_of_their_mean_size": 236.4}}}, {"quantity": "the reaction energy, in eV", "methods_and_checks": [{"for": ["at neighbouring atoms of two dimers in one row (bare Si and bare Si)"], "about": "Plane-wave PAW DFT on slabs in the DFT code, with no zero-point terms. A learned potential proposed the structures, r²SCAN+rVV10 converged them, and any other method is a single point on those. This sort of step missed our check against measurements. Against 3 measured activation energies of hydrides' and HCl's sticking on Si(001) and Ge(001), with zero-point terms added and the lowest of our mechanisms for each, r²SCAN+rVV10 was off by 0.33 eV on average (98% of their mean size), and too low in each. On the same structures the error was 0.26 eV (77%) in HSE06-D3(BJ), 0.21 eV (62%) in rev-vdW-DF2, 0.19 eV (57%) in RPBE. An apparent activation energy of sticking is only a rough measure of the saddle's energy from the gas. RPBE has no dispersion term, so can put a state that dispersion binds, as it does a large adsorbed molecule, far too high. The methods' agreement is therefore also counted without it."}, {"for": ["at the two atoms of one dimer (bare Si and bare Si)"], "about": "Plane-wave PAW DFT on slabs in the DFT code, with no zero-point terms. A learned potential proposed the structures, r²SCAN+rVV10 converged them, and any other method is a single point on those. This sort of step missed our check against measurements. Against 3 measured activation energies of hydrides' and HCl's sticking on Si(001) and Ge(001), with zero-point terms added and the lowest of our mechanisms for each, r²SCAN+rVV10 was off by 0.33 eV on average (98% of their mean size), and too low in each. On the same structures the error was 0.26 eV (77%) in HSE06-D3(BJ), 0.21 eV (62%) in rev-vdW-DF2, 0.19 eV (57%) in RPBE. An apparent activation energy of sticking is only a rough measure of the saddle's energy from the gas. RPBE has no dispersion term, so can put a state that dispersion binds, as it does a large adsorbed molecule, far too high. The methods' agreement is therefore also counted without it. A value “on a cluster” is a hybrid's on the slab, corrected to the named method on a cluster that is cut from it, and so isn't independent of that hybrid's."}], "members": [{"member": "at neighbouring atoms of two dimers in one row (bare Si and bare Si)", "r²SCAN+rVV10": -2.69, "HSE06-D3(BJ)": -2.84, "rev-vdW-DF2": -2.67, "RPBE": -1.81, "ωB97M-V": -3.09}, {"member": "at the two atoms of one dimer (bare Si and bare Si)", "r²SCAN+rVV10": -2.63, "HSE06-D3(BJ)": -2.73, "rev-vdW-DF2": -2.41, "RPBE": -1.5, "ωB97M-V on a cluster": -2.7}], "agreement": {"margin": 0.03, "all methods but RPBE and ωB97M-V on a cluster": {"on_each_member's_sign": {"agree": 2, "disagree": 0}, "on_each_pair's_order": {"agree": 1, "disagree": 0}}, "all methods": {"on_each_member's_sign": {"agree": 2, "disagree": 0}, "on_each_pair's_order": {"agree": 1, "disagree": 0}}, "HSE06-D3(BJ) against r²SCAN+rVV10": {"on_each_member's_sign": {"agree": 2, "disagree": 0}, "on_each_pair's_order": {"agree": 1, "disagree": 0}, "mean_difference": -0.125, "mean_absolute_difference_as_percent_of_the_mean_size": 4.7, "mean_absolute_difference_in_changes_between_members_as_percent_of_their_mean_size": 83.3}, "rev-vdW-DF2 against r²SCAN+rVV10": {"on_each_member's_sign": {"agree": 2, "disagree": 0}, "on_each_pair's_order": {"agree": 1, "disagree": 0}, "mean_difference": 0.12, "mean_absolute_difference_as_percent_of_the_mean_size": 4.5, "mean_absolute_difference_in_changes_between_members_as_percent_of_their_mean_size": 333.3}, "RPBE against r²SCAN+rVV10": {"on_each_member's_sign": {"agree": 2, "disagree": 0}, "on_each_pair's_order": {"agree": 1, "disagree": 0}, "mean_difference": 1.0, "mean_absolute_difference_as_percent_of_the_mean_size": 37.8, "mean_absolute_difference_in_changes_between_members_as_percent_of_their_mean_size": 416.7}}}]}